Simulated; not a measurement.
{"material": "amorphous Ti₀.₆Al₀.₄O₁.₈ on GaN", "family": "amorphous insulators on GaN and silicon carbide", "design": {"channel": "GaN", "host": "Ti", "guest": "Al", "share": 0.4, "nitrogen": 0}, "what": "one periodic stack of amorphous Ti₀.₆Al₀.₄O₁.₈ and GaN(0001), with two interfaces", "formula": "Al16Ga120Ti24H18N120O81", "method": "Quenched from the melt with the learned potential PET-MAD, and partly relaxed in r²SCAN with the channel's inner planes held. The barriers use this stack's line-up, HSE06 edges for the channel, and dielectric-dependent PBE0 edges for the vibrating glass. The channel is two mirrored halves, whose backs are capped with hydrogen and face each other across a gap.", "check_against_measurements": {"summary": "Barriers for holes were compared with 18 photoemission values from three groups, mostly of simple oxides on GaN. A change of insulator within one group's values was 0.63 eV off, against 1.03 eV for predicting no change, but among the metal oxides alone it was hardly better than predicting no change. Barriers for electrons failed the same check (1.6 eV off, no better than no change), and oxynitrides, the interface's own dipole and the other properties are unchecked.", "properties": {"barrier for holes": {"bar": "missed, with an error in a change of 0.63 eV, where 0.5 was allowed and predicting no change gives 1.03", "least_change_taken_as_resolved": "0.65 eV"}}, "failed": {"barrier for electrons": "an error in a change of 1.63 eV, against a bar of 0.50 and 1.60 for predicting no change"}}, "known_limit": "Against 12 measured cases on GaN and SiC, ten of this method's conduction edges were within about 0.8 eV, as often high as low. MgO's was about 3 eV too low, and that of an oxide of Al and Ti 1.5 eV too high. So a change in the barrier for electrons between insulators was no better than predicting none.", "caveats": ["By our own rule, a cell is partly crystallised if its cations' strongest Bragg peak is over half a perfect crystal's. Glassy ones have 0.15 to 0.4 of it, and some lie between.", "The hybrid's gaps of these glasses can miss those of real films by about 2 eV either way. Silica's is 9.9 eV against a measured 8.9 (Afanas'ev and Stesmans, 2000), and MgO's barriers on GaN are 2.3 eV for holes and 0.1 for electrons, against a measured 1.2 and 2.8 (Supardan and colleagues, 2019)."], "why_null": "On GaN, this method put the conduction edge about 3 eV too low for MgO, and 1.5 eV too high for an oxide of Al and Ti, so it gives no barrier for electrons for insulators like those.", "against_photoemission": "This very pair wasn't compared. In the check's Al₀.₆₄Ti₀.₃₆O₁.₆₈ on GaN, the insulator's conduction edge over the channel's valence edge is 1.55 eV above one group's measured value, and the barrier for holes is 0.66 eV above one group's measured value. This design may miss by another amount.", "quench_ps": 13.8, "partly_crystallised": false, "strongest_bragg_peak_of_the_cations": 0.237, "barriers_ev": {"electrons": null, "holes": 0.95}, "r2scan_gap_at_one_k_point_ev": 1.836, "largest_force_left_ev_angstrom": 0.103, "structure_from_learned_potential": {"lattice_angstrom": [[9.567, 5.524, 0.0], [-9.567, 5.524, 0.0], [0.0, 0.0, 45.706]], "sites_fractional": [["Ga", 0.9936, 0.4983, 0.612], ["Ga", 0.1619, 0.8345, 0.6124], ["Ga", 0.9977, 0.0001, 0.6125], ["Ga", 0.1583, 0.3322, 0.6114], ["Ga", 0.3268, 0.6665, 0.6144], ["Ga", 0.3269, 0.1695, 0.6168], ["Ga", 0.4931, 0.501, 0.6138], ["Ga", 0.6571, 0.8281, 0.6162], ["Ga", 0.4953, 1.0, 0.6154], ["Ga", 0.6621, 0.3292, 0.6141], ["Ga", 0.8326, 0.6765, 0.6166], ["Ga", 0.8305, 0.1657, 0.6132], ["N", 0.1625, 0.6663, 0.5993], ["N", 0.3288, 0.004, 0.601], ["N", 0.1639, 0.1672, 0.5989], ["N", 0.3267, 0.5013, 0.5992], ["N", 0.4944, 0.8319, 0.6008], ["N", 0.4964, 0.3337, 0.6012], ["N", 0.6621, 0.6655, 0.6008], ["N", 0.825, 0.9941, 0.6008], ["N", 0.6637, 0.1639, 0.5992], ["N", 0.8269, 0.5041, 0.6014], ["N", 0.9965, 0.8345, 0.5989], ["N", 0.9936, 0.3332, 0.5981], ["Ga", 0.1668, 0.6666, 0.5569], ["Ga", 0.3332, 0.0014, 0.5579], ["Ga", 0.1672, 0.1664, 0.5568], ["Ga", 0.3327, 0.5007, 0.5569], ["Ga", 0.4997, 0.8334, 0.5578], ["Ga", 0.4992, 0.333, 0.5579], ["Ga", 0.6666, 0.6668, 0.5579], ["Ga", 0.8317, 0.9987, 0.5576], ["Ga", 0.6662, 0.166, 0.5571], ["Ga", 0.8318, 0.501, 0.5579], ["Ga", 0.9992, 0.833, 0.5568], ["Ga", 0.9991, 0.3331, 0.5562], ["N", 0.0, 0.5, 0.543], ["N", 0.1667, 0.8333, 0.543], ["N", 0.0, 0.0, 0.543], ["N", 0.1667, 0.3333, 0.543], ["N", 0.3333, 0.6667, 0.543], ["N", 0.3333, 0.1667, 0.543], ["N", 0.5, 0.5, 0.543], ["N", 0.6667, 0.8333, 0.543], ["N", 0.5, 0.0, 0.543], ["N", 0.6667, 0.3333, 0.543], ["N", 0.8333, 0.6667, 0.543], ["N", 0.8333, 0.1667, 0.543], ["Ga", 0.0, 0.5, 0.5002], ["Ga", 0.1667, 0.8333, 0.5002], ["Ga", 0.0, 0.0, 0.5002], ["Ga", 0.1667, 0.3333, 0.5002], ["Ga", 0.3333, 0.6667, 0.5002], ["Ga", 0.3333, 0.1667, 0.5002], ["Ga", 0.5, 0.5, 0.5002], ["Ga", 0.6667, 0.8333, 0.5002], ["Ga", 0.5, 0.0, 0.5002], ["Ga", 0.6667, 0.3333, 0.5002], ["Ga", 0.8333, 0.6667, 0.5002], ["Ga", 0.8333, 0.1667, 0.5002], ["N", 0.1667, 0.6667, 0.4862], ["N", 0.3333, 1.0, 0.4862], ["N", 0.1667, 0.1667, 0.4862], ["N", 0.3333, 0.5, 0.4862], ["N", 0.5, 0.8333, 0.4862], ["N", 0.5, 0.3333, 0.4862], ["N", 0.6667, 0.6667, 0.4862], ["N", 0.8333, 1.0, 0.4862], ["N", 0.6667, 0.1667, 0.4862], ["N", 0.8333, 0.5, 0.4862], ["N", 0.0, 0.8333, 0.4862], ["N", 1.0, 0.3333, 0.4862], ["Ga", 0.1667, 0.6667, 0.4434], ["Ga", 0.3333, 1.0, 0.4434], ["Ga", 0.1667, 0.1667, 0.4434], ["Ga", 0.3333, 0.5, 0.4434], ["Ga", 0.5, 0.8333, 0.4434], ["Ga", 0.5, 0.3333, 0.4434], ["Ga", 0.6667, 0.6667, 0.4434], ["Ga", 0.8333, 1.0, 0.4434], ["Ga", 0.6667, 0.1667, 0.4434], ["Ga", 0.8333, 0.5, 0.4434], ["Ga", 0.0, 0.8333, 0.4434], ["Ga", 1.0, 0.3333, 0.4434], ["N", 0.0, 0.5, 0.4294], ["N", 0.1667, 0.8333, 0.4294], ["N", 0.0, 0.0, 0.4294], ["N", 0.1667, 0.3333, 0.4294], ["N", 0.3333, 0.6667, 0.4294], ["N", 0.3333, 0.1667, 0.4294], ["N", 0.5, 0.5, 0.4294], ["N", 0.6667, 0.8333, 0.4294], ["N", 0.5, 0.0, 0.4294], ["N", 0.6667, 0.3333, 0.4294], ["N", 0.8333, 0.6667, 0.4294], ["N", 0.8333, 0.1667, 0.4294], ["Ga", 0.0, 0.5, 0.3866], ["Ga", 0.1667, 0.8333, 0.3866], ["Ga", 0.0, 0.0, 0.3866], ["Ga", 0.1667, 0.3333, 0.3866], ["Ga", 0.3333, 0.6667, 0.3866], ["Ga", 0.3333, 0.1667, 0.3866], ["Ga", 0.5, 0.5, 0.3866], ["Ga", 0.6667, 0.8333, 0.3866], ["Ga", 0.5, 0.0, 0.3866], ["Ga", 0.6667, 0.3333, 0.3866], ["Ga", 0.8333, 0.6667, 0.3866], ["Ga", 0.8333, 0.1667, 0.3866], ["N", 0.1667, 0.6667, 0.3726], ["N", 0.3333, 1.0, 0.3726], ["N", 0.1667, 0.1667, 0.3726], ["N", 0.3333, 0.5, 0.3726], ["N", 0.5, 0.8333, 0.3726], ["N", 0.5, 0.3333, 0.3726], ["N", 0.6667, 0.6667, 0.3726], ["N", 0.8333, 1.0, 0.3726], ["N", 0.6667, 0.1667, 0.3726], ["N", 0.8333, 0.5, 0.3726], ["N", 0.0, 0.8333, 0.3726], ["N", 1.0, 0.3333, 0.3726], ["H", 0.3333, 1.0, 0.3503], ["H", 0.1667, 0.1667, 0.3503], ["H", 0.3333, 0.5, 0.3503], ["H", 0.5, 0.8333, 0.3503], ["H", 0.6667, 0.6667, 0.3503], ["H", 0.6667, 0.1667, 0.3503], ["H", 0.8333, 0.5, 0.3503], ["H", 0.0, 0.8333, 0.3503], ["H", 1.0, 0.3333, 0.3503], ["Ga", 0.9993, 0.5019, 0.0025], ["Ga", 0.1746, 0.8318, 1.0], ["Ga", 0.0031, 0.9995, 0.0012], ["Ga", 0.1683, 0.3417, 0.0004], ["Ga", 0.3373, 0.6713, 0.0006], ["Ga", 0.334, 0.1675, 0.0021], ["Ga", 0.4967, 0.4981, 0.0007], ["Ga", 0.6729, 0.8351, 0.9998], ["Ga", 0.5022, 0.0006, 0.9991], ["Ga", 0.6651, 0.3354, 0.0011], ["Ga", 0.8351, 0.6652, 0.9979], ["Ga", 0.8375, 0.1708, 0.0003], ["N", 0.1694, 0.6676, 0.0154], ["N", 0.338, 0.0019, 0.0146], ["N", 0.1666, 0.1711, 0.0135], ["N", 0.3362, 0.5052, 0.0149], ["N", 0.5069, 0.8362, 0.0137], ["N", 0.4987, 0.3333, 0.0154], ["N", 0.6679, 0.6659, 0.0126], ["N", 0.8372, 0.0023, 0.0139], ["N", 0.6678, 0.1684, 0.0131], ["N", 0.8312, 0.5012, 0.0143], ["N", 0.0033, 0.8303, 0.0135], ["N", 0.9992, 0.3348, 0.0153], ["Ga", 0.1674, 0.6673, 0.0574], ["Ga", 0.3342, 0.9999, 0.057], ["Ga", 0.1666, 0.1676, 0.0568], ["Ga", 0.3337, 0.5009, 0.0571], ["Ga", 0.501, 0.8337, 0.0566], ["Ga", 0.4999, 0.3335, 0.0575], ["Ga", 0.6671, 0.6665, 0.0562], ["Ga", 0.8337, 0.0004, 0.0568], ["Ga", 0.6666, 0.1667, 0.0564], ["Ga", 0.833, 0.5007, 0.057], ["Ga", 0.0004, 0.832, 0.0564], ["Ga", 0.9999, 0.3333, 0.0574], ["N", 0.0, 0.5, 0.0708], ["N", 0.1667, 0.8333, 0.0708], ["N", 0.0, 0.0, 0.0708], ["N", 0.1667, 0.3333, 0.0708], ["N", 0.3333, 0.6667, 0.0708], ["N", 0.3333, 0.1667, 0.0708], ["N", 0.5, 0.5, 0.0708], ["N", 0.6667, 0.8333, 0.0708], ["N", 0.5, 0.0, 0.0708], ["N", 0.6667, 0.3333, 0.0708], ["N", 0.8333, 0.6667, 0.0708], ["N", 0.8333, 0.1667, 0.0708], ["Ga", 0.0, 0.5, 0.1136], ["Ga", 0.1667, 0.8333, 0.1136], ["Ga", 0.0, 0.0, 0.1136], ["Ga", 0.1667, 0.3333, 0.1136], ["Ga", 0.3333, 0.6667, 0.1136], ["Ga", 0.3333, 0.1667, 0.1136], ["Ga", 0.5, 0.5, 0.1136], ["Ga", 0.6667, 0.8333, 0.1136], ["Ga", 0.5, 0.0, 0.1136], ["Ga", 0.6667, 0.3333, 0.1136], ["Ga", 0.8333, 0.6667, 0.1136], ["Ga", 0.8333, 0.1667, 0.1136], ["N", 0.1667, 0.6667, 0.1277], ["N", 0.3333, 1.0, 0.1277], ["N", 0.1667, 0.1667, 0.1277], ["N", 0.3333, 0.5, 0.1277], ["N", 0.5, 0.8333, 0.1277], ["N", 0.5, 0.3333, 0.1277], ["N", 0.6667, 0.6667, 0.1277], ["N", 0.8333, 1.0, 0.1277], ["N", 0.6667, 0.1667, 0.1277], ["N", 0.8333, 0.5, 0.1277], ["N", 0.0, 0.8333, 0.1277], ["N", 1.0, 0.3333, 0.1277], ["Ga", 0.1667, 0.6667, 0.1705], ["Ga", 0.3333, 1.0, 0.1705], ["Ga", 0.1667, 0.1667, 0.1705], ["Ga", 0.3333, 0.5, 0.1705], ["Ga", 0.5, 0.8333, 0.1705], ["Ga", 0.5, 0.3333, 0.1705], ["Ga", 0.6667, 0.6667, 0.1705], ["Ga", 0.8333, 1.0, 0.1705], ["Ga", 0.6667, 0.1667, 0.1705], ["Ga", 0.8333, 0.5, 0.1705], ["Ga", 0.0, 0.8333, 0.1705], ["Ga", 1.0, 0.3333, 0.1705], ["N", 0.0, 0.5, 0.1845], ["N", 0.1667, 0.8333, 0.1845], ["N", 0.0, 0.0, 0.1845], ["N", 0.1667, 0.3333, 0.1845], ["N", 0.3333, 0.6667, 0.1845], ["N", 0.3333, 0.1667, 0.1845], ["N", 0.5, 0.5, 0.1845], ["N", 0.6667, 0.8333, 0.1845], ["N", 0.5, 0.0, 0.1845], ["N", 0.6667, 0.3333, 0.1845], ["N", 0.8333, 0.6667, 0.1845], ["N", 0.8333, 0.1667, 0.1845], ["Ga", 0.0, 0.5, 0.2273], ["Ga", 0.1667, 0.8333, 0.2273], ["Ga", 0.0, 0.0, 0.2273], ["Ga", 0.1667, 0.3333, 0.2273], ["Ga", 0.3333, 0.6667, 0.2273], ["Ga", 0.3333, 0.1667, 0.2273], ["Ga", 0.5, 0.5, 0.2273], ["Ga", 0.6667, 0.8333, 0.2273], ["Ga", 0.5, 0.0, 0.2273], ["Ga", 0.6667, 0.3333, 0.2273], ["Ga", 0.8333, 0.6667, 0.2273], ["Ga", 0.8333, 0.1667, 0.2273], ["N", 0.1667, 0.6667, 0.2413], ["N", 0.3333, 1.0, 0.2413], ["N", 0.1667, 0.1667, 0.2413], ["N", 0.3333, 0.5, 0.2413], ["N", 0.5, 0.8333, 0.2413], ["N", 0.5, 0.3333, 0.2413], ["N", 0.6667, 0.6667, 0.2413], ["N", 0.8333, 1.0, 0.2413], ["N", 0.6667, 0.1667, 0.2413], ["N", 0.8333, 0.5, 0.2413], ["N", 0.0, 0.8333, 0.2413], ["N", 1.0, 0.3333, 0.2413], ["H", 0.3333, 1.0, 0.2636], ["H", 0.1667, 0.1667, 0.2636], ["H", 0.3333, 0.5, 0.2636], ["H", 0.5, 0.8333, 0.2636], ["H", 0.6667, 0.6667, 0.2636], ["H", 0.6667, 0.1667, 0.2636], ["H", 0.8333, 0.5, 0.2636], ["H", 0.0, 0.8333, 0.2636], ["H", 1.0, 0.3333, 0.2636], ["Al", 0.1224, 0.3689, 0.8836], ["Ti", 0.0761, 0.6061, 0.885], ["O", 0.1164, 0.2289, 0.7038], ["O", 0.792, 0.4492, 0.6969], ["Al", 0.9409, 0.0272, 0.8804], ["Ti", 0.0939, 0.3603, 0.728], ["O", 0.2068, 0.0153, 0.8028], ["O", 0.156, 0.9809, 0.6977], ["O", 0.2197, 0.8686, 0.9602], ["Ti", 0.5108, 0.2271, 0.7579], ["O", 0.0775, 0.9944, 0.8662], ["Ti", 0.8803, 0.2396, 0.9232], ["O", 0.7252, 0.2918, 0.7704], ["O", 0.4472, 0.7437, 0.7748], ["O", 0.1174, 0.7604, 0.8657], ["O", 0.9605, 0.2425, 0.7548], ["O", 0.3308, 0.2105, 0.6568], ["O", 0.6491, 0.117, 0.8575], ["Ti", 0.4179, 0.3757, 0.8751], ["O", 0.0116, 0.1965, 0.8962], ["Al", 0.7801, 0.1113, 0.8354], ["O", 0.4492, 0.5074, 0.653], ["O", 0.8767, 0.8749, 0.9053], ["O", 0.4648, 0.8366, 0.842], ["O", 0.4751, 0.1446, 0.7075], ["O", 0.6812, 0.0229, 0.7472], ["O", 0.148, 0.9513, 0.9118], ["O", 0.7266, 0.531, 0.8004], ["O", 0.527, 0.8446, 0.7079], ["Ti", 0.9838, 0.1328, 0.6735], ["O", 0.1288, 0.793, 0.6517], ["O", 0.2089, 0.6869, 0.9135], ["O", 0.3048, 0.6703, 0.6565], ["O", 0.3236, 0.1575, 0.9609], ["Al", 0.3454, 0.8424, 0.9335], ["O", 0.6427, 0.3603, 0.9615], ["O", 0.8504, 0.7211, 0.8521], ["O", 0.9256, 0.6199, 0.9027], ["O", 0.9018, 0.251, 0.814], ["Ti", 0.6326, 0.947, 0.9356], ["O", 0.452, 0.4504, 0.9616], ["O", 0.4557, 0.0346, 0.7645], ["Al", 0.564, 0.1418, 0.6766], ["O", 0.3139, 0.1396, 0.7474], ["O", 0.3202, 0.6919, 0.9609], ["Ti", 0.9827, 0.8054, 0.878], ["O", 0.1626, 0.3961, 0.9629], ["O", 0.5091, 0.9786, 0.9587], ["O", 0.5639, 0.4935, 0.8536], ["O", 0.383, 0.9796, 0.902], ["Ti", 0.4606, 0.6873, 0.6819], ["Al", 0.6971, 0.0022, 0.709], ["Al", 0.3495, 0.1429, 0.8215], ["O", 0.8451, 0.1741, 0.9601], ["O", 0.0145, 0.9689, 0.9609], ["Al", 0.2962, 0.5613, 0.775], ["O", 0.9901, 0.3799, 0.703], ["O", 0.2963, 0.812, 0.722], ["O", 0.6165, 0.4494, 0.7401], ["O", 0.8585, 0.7348, 0.7086], ["Ti", 0.1163, 0.6963, 0.7437], ["O", 0.7161, 0.1596, 0.6952], ["O", 0.3821, 0.3216, 0.7066], ["Ti", 0.6967, 0.6171, 0.8286], ["O", 0.3745, 0.0403, 0.8495], ["O", 0.0021, 0.5297, 0.9627], ["Ti", 0.1527, 0.5361, 0.9454], ["O", 0.1669, 0.5375, 0.7482], ["O", 0.6251, 0.7879, 0.6567], ["O", 0.0685, 0.681, 0.7003], ["O", 0.4855, 0.9983, 0.6544], ["O", 0.2523, 0.7945, 0.7735], ["O", 0.2144, 0.4848, 0.8069], ["Ti", 0.436, 0.8732, 0.7461], ["Al", 0.0465, 0.431, 0.8185], ["O", 0.4738, 0.2465, 0.7947], ["Ti", 0.0279, 0.8179, 0.6842], ["Al", 0.3126, 0.1342, 0.7071], ["Ti", 0.8414, 0.3479, 0.6774], ["O", 0.0537, 0.4276, 0.9124], ["O", 0.146, 0.3125, 0.6516], ["Al", 0.8556, 0.8366, 0.9427], ["O", 0.3004, 0.4335, 0.8853], ["O", 0.6134, 0.4569, 0.9134], ["Al", 0.1398, 0.6514, 0.6676], ["O", 0.8238, 0.9663, 0.6941], ["O", 0.0808, 0.8411, 0.75], ["Ti", 0.2758, 0.061, 0.8837], ["O", 0.8505, 0.7395, 0.6553], ["O", 0.3317, 0.5204, 0.7009], ["O", 0.671, 0.2913, 0.6532], ["O", 0.9708, 0.5214, 0.8057], ["Ti", 0.3073, 0.3564, 0.6718], ["O", 0.7453, 0.073, 0.909], ["O", 0.3749, 0.2311, 0.9052], ["Ti", 0.779, 0.4939, 0.9285], ["Ti", 0.5528, 0.8305, 0.8088], ["Ti", 0.475, 0.4878, 0.7265], ["Al", 0.1806, 0.9963, 0.9477], ["Ti", 0.2378, 0.9631, 0.7686], ["O", 0.714, 0.8557, 0.9583], ["Ti", 0.4798, 0.331, 0.942], ["O", 0.6856, 0.0159, 0.8033], ["O", 0.8264, 0.6708, 0.9564], ["O", 0.8312, 0.0109, 0.8534], ["Ti", 0.4857, 0.9763, 0.8669], ["O", 0.0717, 0.4598, 0.8588], ["O", 0.5964, 0.6504, 0.7037], ["Al", 0.834, 0.478, 0.7829], ["O", 0.6323, 0.7306, 0.8155], ["O", 0.018, 0.0184, 0.6528], ["O", 0.7925, 0.3427, 0.9193], ["O", 0.3175, 0.2286, 0.851], ["Al", 0.7525, 0.7758, 0.6829], ["O", 0.8742, 0.1866, 0.6527], ["O", 0.3778, 0.4761, 0.7581], ["O", 0.9103, 0.5695, 0.7501], ["Al", 0.7911, 0.5613, 0.7234], ["O", 0.9968, 0.4962, 0.6527], ["O", 0.4942, 0.8355, 0.9135], ["Ti", 0.7926, 0.1685, 0.7726]]}, "structure_after_r2scan": {"lattice_angstrom": [[9.567, 5.524, 0.0], [-9.567, 5.524, 0.0], [0.0, 0.0, 45.706]], "sites_fractional": [["Ga", 0.9942, 0.4967, 0.6119], ["Ga", 0.1626, 0.8331, 0.6126], ["Ga", 0.9985, 0.0003, 0.6123], ["Ga", 0.1594, 0.3311, 0.6118], ["Ga", 0.3282, 0.6653, 0.6143], ["Ga", 0.3284, 0.1687, 0.6154], ["Ga", 0.4942, 0.4995, 0.6139], ["Ga", 0.6582, 0.827, 0.6161], ["Ga", 0.4958, 0.9988, 0.6151], ["Ga", 0.6626, 0.3277, 0.6142], ["Ga", 0.8339, 0.6759, 0.6167], ["Ga", 0.8308, 0.1643, 0.6128], ["N", 0.1634, 0.6653, 0.5994], ["N", 0.3291, 0.002, 0.6007], ["N", 0.1643, 0.1668, 0.5986], ["N", 0.3276, 0.5, 0.5994], ["N", 0.4954, 0.8306, 0.6008], ["N", 0.4984, 0.3336, 0.6008], ["N", 0.6635, 0.6647, 0.6009], ["N", 0.8257, 0.9932, 0.6006], ["N", 0.6642, 0.163, 0.5991], ["N", 0.8277, 0.503, 0.6016], ["N", 0.9977, 0.8341, 0.5991], ["N", 0.995, 0.3321, 0.5981], ["Ga", 0.167, 0.6666, 0.5569], ["Ga", 0.3331, 0.001, 0.5578], ["Ga", 0.1671, 0.1666, 0.5567], ["Ga", 0.3327, 0.5005, 0.557], ["Ga", 0.4998, 0.8332, 0.5579], ["Ga", 0.4998, 0.3333, 0.5578], ["Ga", 0.6668, 0.6667, 0.558], ["Ga", 0.8316, 0.9985, 0.5575], ["Ga", 0.6662, 0.1659, 0.5571], ["Ga", 0.8318, 0.501, 0.558], ["Ga", 0.9994, 0.833, 0.5569], ["Ga", 0.9995, 0.3331, 0.5563], ["N", 0.0, 0.5, 0.543], ["N", 0.1667, 0.8333, 0.543], ["N", 0.0, 0.0, 0.543], ["N", 0.1667, 0.3333, 0.543], ["N", 0.3333, 0.6667, 0.543], ["N", 0.3333, 0.1667, 0.543], ["N", 0.5, 0.5, 0.543], ["N", 0.6667, 0.8333, 0.543], ["N", 0.5, 0.0, 0.543], ["N", 0.6667, 0.3333, 0.543], ["N", 0.8333, 0.6667, 0.543], ["N", 0.8333, 0.1667, 0.543], ["Ga", 0.0, 0.5, 0.5002], ["Ga", 0.1667, 0.8333, 0.5002], ["Ga", 0.0, 0.0, 0.5002], ["Ga", 0.1667, 0.3333, 0.5002], ["Ga", 0.3333, 0.6667, 0.5002], ["Ga", 0.3333, 0.1667, 0.5002], ["Ga", 0.5, 0.5, 0.5002], ["Ga", 0.6667, 0.8333, 0.5002], ["Ga", 0.5, 0.0, 0.5002], ["Ga", 0.6667, 0.3333, 0.5002], ["Ga", 0.8333, 0.6667, 0.5002], ["Ga", 0.8333, 0.1667, 0.5002], ["N", 0.1667, 0.6667, 0.4862], ["N", 0.3333, 1.0, 0.4862], ["N", 0.1667, 0.1667, 0.4862], ["N", 0.3333, 0.5, 0.4862], ["N", 0.5, 0.8333, 0.4862], ["N", 0.5, 0.3333, 0.4862], ["N", 0.6667, 0.6667, 0.4862], ["N", 0.8333, 1.0, 0.4862], ["N", 0.6667, 0.1667, 0.4862], ["N", 0.8333, 0.5, 0.4862], ["N", 0.0, 0.8333, 0.4862], ["N", 1.0, 0.3333, 0.4862], ["Ga", 0.1667, 0.6667, 0.4434], ["Ga", 0.3333, 1.0, 0.4434], ["Ga", 0.1667, 0.1667, 0.4434], ["Ga", 0.3333, 0.5, 0.4434], ["Ga", 0.5, 0.8333, 0.4434], ["Ga", 0.5, 0.3333, 0.4434], ["Ga", 0.6667, 0.6667, 0.4434], ["Ga", 0.8333, 1.0, 0.4434], ["Ga", 0.6667, 0.1667, 0.4434], ["Ga", 0.8333, 0.5, 0.4434], ["Ga", 0.0, 0.8333, 0.4434], ["Ga", 1.0, 0.3333, 0.4434], ["N", 0.0, 0.5, 0.4294], ["N", 0.1667, 0.8333, 0.4294], ["N", 0.0, 0.0, 0.4294], ["N", 0.1667, 0.3333, 0.4294], ["N", 0.3333, 0.6667, 0.4294], ["N", 0.3333, 0.1667, 0.4294], ["N", 0.5, 0.5, 0.4294], ["N", 0.6667, 0.8333, 0.4294], ["N", 0.5, 0.0, 0.4294], ["N", 0.6667, 0.3333, 0.4294], ["N", 0.8333, 0.6667, 0.4294], ["N", 0.8333, 0.1667, 0.4294], ["Ga", 0.0, 0.5, 0.3866], ["Ga", 0.1667, 0.8333, 0.3866], ["Ga", 0.0, 0.0, 0.3866], ["Ga", 0.1667, 0.3333, 0.3866], ["Ga", 0.3333, 0.6667, 0.3866], ["Ga", 0.3333, 0.1667, 0.3866], ["Ga", 0.5, 0.5, 0.3866], ["Ga", 0.6667, 0.8333, 0.3866], ["Ga", 0.5, 0.0, 0.3866], ["Ga", 0.6667, 0.3333, 0.3866], ["Ga", 0.8333, 0.6667, 0.3866], ["Ga", 0.8333, 0.1667, 0.3866], ["N", 0.1667, 0.6667, 0.3726], ["N", 0.3333, 1.0, 0.3726], ["N", 0.1667, 0.1667, 0.3726], ["N", 0.3333, 0.5, 0.3726], ["N", 0.5, 0.8333, 0.3726], ["N", 0.5, 0.3333, 0.3726], ["N", 0.6667, 0.6667, 0.3726], ["N", 0.8333, 1.0, 0.3726], ["N", 0.6667, 0.1667, 0.3726], ["N", 0.8333, 0.5, 0.3726], ["N", 0.0, 0.8333, 0.3726], ["N", 1.0, 0.3333, 0.3726], ["H", 0.3333, 1.0, 0.3503], ["H", 0.1667, 0.1667, 0.3503], ["H", 0.3333, 0.5, 0.3503], ["H", 0.5, 0.8333, 0.3503], ["H", 0.6667, 0.6667, 0.3503], ["H", 0.6667, 0.1667, 0.3503], ["H", 0.8333, 0.5, 0.3503], ["H", 0.0, 0.8333, 0.3503], ["H", 1.0, 0.3333, 0.3503], ["Ga", 0.0009, 0.5012, 0.0016], ["Ga", 0.1764, 0.832, 0.9998], ["Ga", 0.0049, 0.9992, 0.001], ["Ga", 0.1703, 0.3409, 0.0001], ["Ga", 0.3399, 0.671, 0.0003], ["Ga", 0.3373, 0.1683, 0.0017], ["Ga", 0.4995, 0.498, 0.0001], ["Ga", 0.6748, 0.8343, 0.9992], ["Ga", 0.5047, 0.0002, 0.9986], ["Ga", 0.6676, 0.3343, 0.0012], ["Ga", 0.8378, 0.6652, 0.998], ["Ga", 0.8395, 0.17, 0.0003], ["N", 0.1712, 0.6669, 0.0148], ["N", 0.3405, 0.0018, 0.0144], ["N", 0.169, 0.1708, 0.0134], ["N", 0.3387, 0.5048, 0.0146], ["N", 0.5091, 0.8361, 0.0134], ["N", 0.5015, 0.3338, 0.0152], ["N", 0.6703, 0.6658, 0.0125], ["N", 0.8387, 0.0011, 0.0138], ["N", 0.6697, 0.1673, 0.0131], ["N", 0.8341, 0.501, 0.0141], ["N", 0.0056, 0.8305, 0.0136], ["N", 0.0015, 0.3351, 0.015], ["Ga", 0.1674, 0.6671, 0.0571], ["Ga", 0.3345, 1.0, 0.0569], ["Ga", 0.1668, 0.1677, 0.0567], ["Ga", 0.3341, 0.5009, 0.0569], ["Ga", 0.5013, 0.8338, 0.0564], ["Ga", 0.5001, 0.3336, 0.0574], ["Ga", 0.6672, 0.6665, 0.0561], ["Ga", 0.8338, 0.0001, 0.0567], ["Ga", 0.6666, 0.1663, 0.0564], ["Ga", 0.8335, 0.5008, 0.0569], ["Ga", 0.0007, 0.832, 0.0564], ["Ga", 0.0002, 0.3336, 0.0572], ["N", 0.0, 0.5, 0.0708], ["N", 0.1667, 0.8333, 0.0708], ["N", 0.0, 0.0, 0.0708], ["N", 0.1667, 0.3333, 0.0708], ["N", 0.3333, 0.6667, 0.0708], ["N", 0.3333, 0.1667, 0.0708], ["N", 0.5, 0.5, 0.0708], ["N", 0.6667, 0.8333, 0.0708], ["N", 0.5, 0.0, 0.0708], ["N", 0.6667, 0.3333, 0.0708], ["N", 0.8333, 0.6667, 0.0708], ["N", 0.8333, 0.1667, 0.0708], ["Ga", 0.0, 0.5, 0.1136], ["Ga", 0.1667, 0.8333, 0.1136], ["Ga", 0.0, 0.0, 0.1136], ["Ga", 0.1667, 0.3333, 0.1136], ["Ga", 0.3333, 0.6667, 0.1136], ["Ga", 0.3333, 0.1667, 0.1136], ["Ga", 0.5, 0.5, 0.1136], ["Ga", 0.6667, 0.8333, 0.1136], ["Ga", 0.5, 0.0, 0.1136], ["Ga", 0.6667, 0.3333, 0.1136], ["Ga", 0.8333, 0.6667, 0.1136], ["Ga", 0.8333, 0.1667, 0.1136], ["N", 0.1667, 0.6667, 0.1277], ["N", 0.3333, 1.0, 0.1277], ["N", 0.1667, 0.1667, 0.1277], ["N", 0.3333, 0.5, 0.1277], ["N", 0.5, 0.8333, 0.1277], ["N", 0.5, 0.3333, 0.1277], ["N", 0.6667, 0.6667, 0.1277], ["N", 0.8333, 1.0, 0.1277], ["N", 0.6667, 0.1667, 0.1277], ["N", 0.8333, 0.5, 0.1277], ["N", 0.0, 0.8333, 0.1277], ["N", 1.0, 0.3333, 0.1277], ["Ga", 0.1667, 0.6667, 0.1705], ["Ga", 0.3333, 1.0, 0.1705], ["Ga", 0.1667, 0.1667, 0.1705], ["Ga", 0.3333, 0.5, 0.1705], ["Ga", 0.5, 0.8333, 0.1705], ["Ga", 0.5, 0.3333, 0.1705], ["Ga", 0.6667, 0.6667, 0.1705], ["Ga", 0.8333, 1.0, 0.1705], ["Ga", 0.6667, 0.1667, 0.1705], ["Ga", 0.8333, 0.5, 0.1705], ["Ga", 0.0, 0.8333, 0.1705], ["Ga", 1.0, 0.3333, 0.1705], ["N", 0.0, 0.5, 0.1845], ["N", 0.1667, 0.8333, 0.1845], ["N", 0.0, 0.0, 0.1845], ["N", 0.1667, 0.3333, 0.1845], ["N", 0.3333, 0.6667, 0.1845], ["N", 0.3333, 0.1667, 0.1845], ["N", 0.5, 0.5, 0.1845], ["N", 0.6667, 0.8333, 0.1845], ["N", 0.5, 0.0, 0.1845], ["N", 0.6667, 0.3333, 0.1845], ["N", 0.8333, 0.6667, 0.1845], ["N", 0.8333, 0.1667, 0.1845], ["Ga", 0.0, 0.5, 0.2273], ["Ga", 0.1667, 0.8333, 0.2273], ["Ga", 0.0, 0.0, 0.2273], ["Ga", 0.1667, 0.3333, 0.2273], ["Ga", 0.3333, 0.6667, 0.2273], ["Ga", 0.3333, 0.1667, 0.2273], ["Ga", 0.5, 0.5, 0.2273], ["Ga", 0.6667, 0.8333, 0.2273], ["Ga", 0.5, 0.0, 0.2273], ["Ga", 0.6667, 0.3333, 0.2273], ["Ga", 0.8333, 0.6667, 0.2273], ["Ga", 0.8333, 0.1667, 0.2273], ["N", 0.1667, 0.6667, 0.2413], ["N", 0.3333, 1.0, 0.2413], ["N", 0.1667, 0.1667, 0.2413], ["N", 0.3333, 0.5, 0.2413], ["N", 0.5, 0.8333, 0.2413], ["N", 0.5, 0.3333, 0.2413], ["N", 0.6667, 0.6667, 0.2413], ["N", 0.8333, 1.0, 0.2413], ["N", 0.6667, 0.1667, 0.2413], ["N", 0.8333, 0.5, 0.2413], ["N", 0.0, 0.8333, 0.2413], ["N", 1.0, 0.3333, 0.2413], ["H", 0.3333, 1.0, 0.2636], ["H", 0.1667, 0.1667, 0.2636], ["H", 0.3333, 0.5, 0.2636], ["H", 0.5, 0.8333, 0.2636], ["H", 0.6667, 0.6667, 0.2636], ["H", 0.6667, 0.1667, 0.2636], ["H", 0.8333, 0.5, 0.2636], ["H", 0.0, 0.8333, 0.2636], ["H", 1.0, 0.3333, 0.2636], ["Al", 0.1311, 0.3658, 0.8827], ["Ti", 0.0836, 0.6017, 0.8846], ["O", 0.1136, 0.2249, 0.7048], ["O", 0.7948, 0.452, 0.6956], ["Al", 0.9478, 0.0213, 0.8806], ["Ti", 0.0904, 0.3533, 0.7281], ["O", 0.2112, 0.0015, 0.8043], ["O", 0.1569, 0.9795, 0.6975], ["O", 0.223, 0.8676, 0.96], ["Ti", 0.5122, 0.2193, 0.7606], ["O", 0.0812, 0.9848, 0.8653], ["Ti", 0.8942, 0.238, 0.9235], ["O", 0.7235, 0.2842, 0.7707], ["O", 0.4477, 0.7354, 0.7758], ["O", 0.1242, 0.7542, 0.8651], ["O", 0.9546, 0.2376, 0.755], ["O", 0.3327, 0.2112, 0.6547], ["O", 0.6484, 0.096, 0.8592], ["Ti", 0.4201, 0.3692, 0.8738], ["O", 0.0238, 0.1938, 0.8954], ["Al", 0.7788, 0.0951, 0.836], ["O", 0.4505, 0.5028, 0.6531], ["O", 0.8813, 0.8671, 0.9049], ["O", 0.4569, 0.8231, 0.8432], ["O", 0.4758, 0.1383, 0.708], ["O", 0.6761, 0.0162, 0.7473], ["O", 0.1511, 0.9589, 0.9123], ["O", 0.7282, 0.5298, 0.7983], ["O", 0.5228, 0.8365, 0.7084], ["Ti", 0.9818, 0.134, 0.6737], ["O", 0.1285, 0.7875, 0.6518], ["O", 0.2178, 0.6849, 0.9133], ["O", 0.3062, 0.6653, 0.6564], ["O", 0.3314, 0.1597, 0.9607], ["Al", 0.3501, 0.843, 0.9338], ["O", 0.6514, 0.352, 0.9613], ["O", 0.8571, 0.7136, 0.8507], ["O", 0.9346, 0.6141, 0.9024], ["O", 0.8954, 0.2384, 0.8144], ["Ti", 0.6406, 0.9472, 0.9349], ["O", 0.4674, 0.4558, 0.9606], ["O", 0.4602, 0.0291, 0.7678], ["Al", 0.5619, 0.136, 0.6768], ["O", 0.316, 0.1293, 0.7495], ["O", 0.328, 0.6921, 0.9603], ["Ti", 0.9871, 0.798, 0.877], ["O", 0.1694, 0.3944, 0.9624], ["O", 0.5149, 0.9765, 0.9581], ["O", 0.5739, 0.4751, 0.8533], ["O", 0.3802, 0.9764, 0.9038], ["Ti", 0.4634, 0.6802, 0.6819], ["Al", 0.6934, 0.9957, 0.7092], ["Al", 0.3514, 0.1309, 0.823], ["O", 0.8495, 0.1706, 0.9603], ["O", 0.018, 0.9682, 0.9609], ["Al", 0.2954, 0.5538, 0.7749], ["O", 0.9877, 0.3715, 0.7025], ["O", 0.3016, 0.8388, 0.7245], ["O", 0.6167, 0.4428, 0.7396], ["O", 0.8624, 0.7308, 0.7089], ["Ti", 0.1169, 0.691, 0.7441], ["O", 0.7146, 0.1534, 0.6948], ["O", 0.3781, 0.3107, 0.7069], ["Ti", 0.6996, 0.6073, 0.8283], ["O", 0.3793, 0.0336, 0.8515], ["O", 0.0029, 0.5233, 0.9613], ["Ti", 0.1604, 0.5356, 0.9451], ["O", 0.1727, 0.5359, 0.7469], ["O", 0.6274, 0.7847, 0.6565], ["O", 0.0786, 0.6779, 0.7007], ["O", 0.4828, 0.9947, 0.654], ["O", 0.2509, 0.7803, 0.7744], ["O", 0.2071, 0.4695, 0.8057], ["Ti", 0.4402, 0.8718, 0.7473], ["Al", 0.0417, 0.4187, 0.8185], ["O", 0.4766, 0.2419, 0.7971], ["Ti", 0.0315, 0.8124, 0.6851], ["Al", 0.3134, 0.1252, 0.7099], ["Ti", 0.84, 0.3446, 0.677], ["O", 0.0672, 0.4252, 0.9122], ["O", 0.1472, 0.3118, 0.6521], ["Al", 0.861, 0.8328, 0.9424], ["O", 0.3098, 0.4378, 0.8829], ["O", 0.6341, 0.4581, 0.9144], ["Al", 0.1415, 0.6459, 0.6674], ["O", 0.8216, 0.9621, 0.6944], ["O", 0.0788, 0.8327, 0.7514], ["Ti", 0.2819, 0.0594, 0.8845], ["O", 0.8556, 0.7396, 0.6555], ["O", 0.336, 0.5153, 0.7009], ["O", 0.6694, 0.2857, 0.6531], ["O", 0.967, 0.5099, 0.8058], ["Ti", 0.3088, 0.3489, 0.6716], ["O", 0.7641, 0.0669, 0.9092], ["O", 0.3888, 0.2367, 0.9048], ["Ti", 0.7956, 0.4902, 0.9298], ["Ti", 0.5476, 0.817, 0.8101], ["Ti", 0.4751, 0.4805, 0.7263], ["Al", 0.1867, 0.9985, 0.9482], ["Ti", 0.2393, 0.9496, 0.7699], ["O", 0.7163, 0.8506, 0.9575], ["Ti", 0.4936, 0.3341, 0.9414], ["O", 0.6823, 0.0005, 0.804], ["O", 0.8349, 0.6693, 0.9566], ["O", 0.8396, 0.0015, 0.8531], ["Ti", 0.4852, 0.9589, 0.8694], ["O", 0.0722, 0.4523, 0.8585], ["O", 0.5998, 0.6439, 0.703], ["Al", 0.8344, 0.4706, 0.7825], ["O", 0.6262, 0.7156, 0.8171], ["O", 0.015, 0.0219, 0.6524], ["O", 0.8052, 0.3365, 0.9183], ["O", 0.3146, 0.2184, 0.8514], ["Al", 0.7563, 0.7745, 0.683], ["O", 0.8732, 0.1858, 0.6522], ["O", 0.3799, 0.4721, 0.7579], ["O", 0.9109, 0.5606, 0.7496], ["Al", 0.7904, 0.5558, 0.7234], ["O", 0.9967, 0.4923, 0.6525], ["O", 0.5042, 0.8475, 0.9104], ["Ti", 0.7899, 0.1592, 0.7735]]}, "definitions": "The barrier for holes is the channel's valence edge less the insulator's, and that for electrons is the insulator's conduction edge less the channel's. By our own rule, the glass's valence edge passes over one filled level for every 20 anions, which in oxides usually puts it 0.2 to 0.7 eV under the highest, and with nitrogen can put it further. Its conduction edge passes over up to as many empty levels that are spread over fewer than ten atoms.", "run_times": ["r²SCAN and HSE06 on the channel's crystal (4 atoms): 11 s on 16 vCPUs (Intel Xeon).", "melt, quench and vibrations of the glass with PET-MAD, 6 runs (112 atoms): 2,667 to 2,996 s each on 4 vCPUs (AMD EPYC).", "r²SCAN relaxation of the glass in the DFT code, 6 runs (112 atoms): 187 to 575 s each on 16 vCPUs (AMD EPYC, Intel Xeon).", "levels of the glass in the DFT code, once with HSE06 and twice with dielectric-dependent PBE0, 6 runs (112 atoms): 313 to 1,207 s each on 16 vCPUs (AMD EPYC, Intel Xeon).", "melt and quench of the insulator on the channel with PET-MAD, 10 runs (289 atoms): 1,029 to 2,101 s each on 16 vCPUs (AMD EPYC, Intel Xeon).", "r²SCAN relaxation of the stack in the DFT code, 10 runs (379 atoms): 300 to 1,077 s each on 16 vCPUs (AMD EPYC, Intel Xeon)."]}